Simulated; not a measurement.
{"formula": "Ga2I3", "space_group": "P2_1/c", "property": "infrared spectrum", "method": {"name": "r²SCAN+rVV10, from the harmonic vibrations at Γ and the Born charges, with the response to a field in r²SCAN", "program": "dft", "known_error": "In our tests of r²SCAN on 200 measured infrared and Raman lines of 41 crystals, half of the frequencies were within 1.6% and nine in ten within 7%, soft ones worst, but no intensity was compared with a measurement."}, "notes": ["By symmetry, the optical modes are 15Ag + 15Bg, seen in Raman spectra alone; and 14Au + 13Bu, seen in infrared spectra alone.", "Only a few kinds of bond are examined in naming a mode's motion, so it may also stretch others.", "The lines are at their harmonic, transverse frequencies. Stability away from Γ wasn't calculated. Intensities are areas, averaged over directions and for a mole of the formula as it's written. A relative one has the largest as 100, and is null where symmetry forbids the line. Brackets give the direction of the field that is absorbed. Only the main shares of the kinetic energy are given.", "The values leave out spin–orbit coupling.", "The remaining notes are on the crystal's structure and ground state.", "The gap of a halide in r²SCAN+rVV10 is typically 25 to 35% too narrow, by our tests."], "caution": "Some of these results are doubtful; see the notes after them.", "structure": {"cell": {"a": 7.605, "b": 8.495, "c": 13.577, "beta": 123.12}, "sites": [["Ga", "4e", 0.1254, 0.0987, 0.0593], ["Ga", "4e", 0.2511, 0.6277, 0.2939], ["I", "4e", 0.0604, 0.6629, 0.9146], ["I", "4e", 0.3134, 0.2026, 0.9575], ["I", "4e", 0.4145, 0.5132, 0.7639]], "relaxed_in": "r²SCAN+rVV10", "starting_structure": "a measured one from the Crystallography Open Database"}, "values": {"infrared_active_lines": 27, "strongest_line_cm-1": 197, "its_intensity_km_per_mol": 91.5, "total_intensity_km_per_mol": 545, "highest_polar_longitudinal_frequency_cm-1": 214, "lines": [{"frequency_cm-1": 19, "symmetry": "Au (∥ b)", "relative_intensity": 18, "raman_active": false, "kinetic_energy": "I 56%, Ga 44%"}, {"frequency_cm-1": 21, "symmetry": "Ag", "relative_intensity": null, "raman_active": true, "kinetic_energy": "Ga 86%"}, {"frequency_cm-1": 31, "symmetry": "Au (∥ b)", "relative_intensity": 29, "raman_active": false, "kinetic_energy": "Ga 63%, I 37%"}, {"frequency_cm-1": 31, "symmetry": "Bg", "relative_intensity": null, "raman_active": true, "kinetic_energy": "I 55%, Ga 45%"}, {"frequency_cm-1": 33, "symmetry": "Bu (⊥ b)", "relative_intensity": 10, "raman_active": false, "kinetic_energy": "I 51%, Ga 49%"}, {"frequency_cm-1": 34, "symmetry": "Au (∥ b)", "relative_intensity": 8, "raman_active": false, "kinetic_energy": "Ga 51%, I 49%"}, {"frequency_cm-1": 35, "symmetry": "Bu (⊥ b)", "relative_intensity": 13, "raman_active": false, "kinetic_energy": "I 53%, Ga 47%"}, {"frequency_cm-1": 35, "symmetry": "Bg", "relative_intensity": null, "raman_active": true, "kinetic_energy": "I 50%, Ga 50%"}, {"frequency_cm-1": 37, "symmetry": "Bu (⊥ b)", "relative_intensity": 31, "raman_active": false, "kinetic_energy": "I 77%, Ga 23%"}, {"frequency_cm-1": 37, "symmetry": "Au (∥ b)", "relative_intensity": 14, "raman_active": false, "kinetic_energy": "I 69%, Ga 31%"}, {"frequency_cm-1": 38, "symmetry": "Ag", "relative_intensity": null, "raman_active": true, "kinetic_energy": "I 77%, Ga 23%"}, {"frequency_cm-1": 41, "symmetry": "Au (∥ b)", "relative_intensity": 0, "raman_active": false, "kinetic_energy": "I 78%, Ga 22%"}, {"frequency_cm-1": 43, "symmetry": "Ag", "relative_intensity": null, "raman_active": true, "kinetic_energy": "Ga 72%, I 28%"}, {"frequency_cm-1": 43, "symmetry": "Bg", "relative_intensity": null, "raman_active": true, "kinetic_energy": "I 60%, Ga 40%"}, {"frequency_cm-1": 44, "symmetry": "Ag", "relative_intensity": null, "raman_active": true, "kinetic_energy": "I 82%, Ga 18%"}, {"frequency_cm-1": 45, "symmetry": "Bu (⊥ b)", "relative_intensity": 23, "raman_active": false, "kinetic_energy": "I 81%, Ga 19%"}, {"frequency_cm-1": 48, "symmetry": "Au (∥ b)", "relative_intensity": 0, "raman_active": false, "kinetic_energy": "I 85%"}, {"frequency_cm-1": 50, "symmetry": "Ag", "relative_intensity": null, "raman_active": true, "kinetic_energy": "I 96%"}, {"frequency_cm-1": 50, "symmetry": "Bg", "relative_intensity": null, "raman_active": true, "kinetic_energy": "I 73%, Ga 27%"}, {"frequency_cm-1": 50, "symmetry": "Bu (⊥ b)", "relative_intensity": 26, "raman_active": false, "kinetic_energy": "I 88%"}, {"frequency_cm-1": 51, "symmetry": "Bu (⊥ b)", "relative_intensity": 35, "raman_active": false, "kinetic_energy": "Ga 72%, I 28%"}, {"frequency_cm-1": 52, "symmetry": "Ag", "relative_intensity": null, "raman_active": true, "kinetic_energy": "Ga 53%, I 47%"}, {"frequency_cm-1": 55, "symmetry": "Bg", "relative_intensity": null, "raman_active": true, "kinetic_energy": "I 82%, Ga 18%"}, {"frequency_cm-1": 56, "symmetry": "Au (∥ b)", "relative_intensity": 2, "raman_active": false, "kinetic_energy": "I 89%"}, {"frequency_cm-1": 59, "symmetry": "Bg", "relative_intensity": null, "raman_active": true, "kinetic_energy": "I 94%"}, {"frequency_cm-1": 59, "symmetry": "Ag", "relative_intensity": null, "raman_active": true, "kinetic_energy": "I 93%"}, {"frequency_cm-1": 61, "symmetry": "Au (∥ b)", "relative_intensity": 1, "raman_active": false, "kinetic_energy": "I 66%, Ga 34%"}, {"frequency_cm-1": 62, "symmetry": "Bu (⊥ b)", "relative_intensity": 32, "raman_active": false, "kinetic_energy": "Ga 54%, I 46%"}, {"frequency_cm-1": 63, "symmetry": "Bg", "relative_intensity": null, "raman_active": true, "kinetic_energy": "I 51%, Ga 49%"}, {"frequency_cm-1": 64, "symmetry": "Ag", "relative_intensity": null, "raman_active": true, "kinetic_energy": "I 63%, Ga 37%"}, {"frequency_cm-1": 67, "symmetry": "Bu (⊥ b)", "relative_intensity": 24, "raman_active": false, "kinetic_energy": "I 78%, Ga 22%"}, {"frequency_cm-1": 70, "symmetry": "Ag", "relative_intensity": null, "raman_active": true, "kinetic_energy": "I 88%"}, {"frequency_cm-1": 70, "symmetry": "Bg", "relative_intensity": null, "raman_active": true, "kinetic_energy": "I 51%, Ga 49%"}, {"frequency_cm-1": 71, "symmetry": "Au (∥ b)", "relative_intensity": 0, "raman_active": false, "kinetic_energy": "Ga 64%, I 36%"}, {"frequency_cm-1": 74, "symmetry": "Bg", "relative_intensity": null, "raman_active": true, "kinetic_energy": "I 78%, Ga 22%"}, {"frequency_cm-1": 75, "symmetry": "Au (∥ b)", "relative_intensity": 2, "raman_active": false, "kinetic_energy": "I 82%, Ga 18%"}, {"frequency_cm-1": 77, "symmetry": "Bg", "relative_intensity": null, "raman_active": true, "kinetic_energy": "I 78%, Ga 22%"}, {"frequency_cm-1": 77, "symmetry": "Bu (⊥ b)", "relative_intensity": 10, "raman_active": false, "kinetic_energy": "I 69%, Ga 31%"}, {"frequency_cm-1": 78, "symmetry": "Ag", "relative_intensity": null, "raman_active": true, "kinetic_energy": "I 72%, Ga 28%"}, {"frequency_cm-1": 83, "symmetry": "Au (∥ b)", "relative_intensity": 23, "raman_active": false, "kinetic_energy": "I 65%, Ga 35%"}, {"frequency_cm-1": 84, "symmetry": "Ag", "relative_intensity": null, "raman_active": true, "kinetic_energy": "I 82%, Ga 18%"}, {"frequency_cm-1": 84, "symmetry": "Bu (⊥ b)", "relative_intensity": 33, "raman_active": false, "kinetic_energy": "I 65%, Ga 35%"}, {"frequency_cm-1": 91, "symmetry": "Bg", "relative_intensity": null, "raman_active": true, "kinetic_energy": "I 70%, Ga 30%"}, {"frequency_cm-1": 122, "symmetry": "Bg", "relative_intensity": null, "raman_active": true, "kinetic_energy": "I 96%"}, {"frequency_cm-1": 123, "symmetry": "Ag", "relative_intensity": null, "raman_active": true, "kinetic_energy": "I 96%"}, {"frequency_cm-1": 149, "symmetry": "Bu (⊥ b)", "relative_intensity": 29, "raman_active": false, "kinetic_energy": "I 59%, Ga 41%", "motion": "stretches Ga–I"}, {"frequency_cm-1": 151, "symmetry": "Au (∥ b)", "relative_intensity": 29, "raman_active": false, "kinetic_energy": "I 54%, Ga 46%", "motion": "stretches Ga–I"}, {"frequency_cm-1": 186, "symmetry": "Ag", "relative_intensity": null, "raman_active": true, "kinetic_energy": "Ga 70%, I 30%", "motion": "stretches Ga–I"}, {"frequency_cm-1": 189, "symmetry": "Bg", "relative_intensity": null, "raman_active": true, "kinetic_energy": "Ga 71%, I 29%", "motion": "stretches Ga–I"}, {"frequency_cm-1": 193, "symmetry": "Ag", "relative_intensity": null, "raman_active": true, "kinetic_energy": "Ga 71%, I 29%", "motion": "stretches Ga–I"}, {"frequency_cm-1": 197, "symmetry": "Bu (⊥ b)", "relative_intensity": 100, "raman_active": false, "kinetic_energy": "Ga 70%, I 30%", "motion": "stretches Ga–I"}, {"frequency_cm-1": 201, "symmetry": "Bg", "relative_intensity": null, "raman_active": true, "kinetic_energy": "Ga 73%, I 27%", "motion": "stretches Ga–I"}, {"frequency_cm-1": 202, "symmetry": "Au (∥ b)", "relative_intensity": 3, "raman_active": false, "kinetic_energy": "Ga 70%, I 30%", "motion": "stretches Ga–I"}, {"frequency_cm-1": 206, "symmetry": "Au (∥ b)", "relative_intensity": 57, "raman_active": false, "kinetic_energy": "Ga 70%, I 30%", "motion": "stretches Ga–I"}, {"frequency_cm-1": 207, "symmetry": "Bu (⊥ b)", "relative_intensity": 42, "raman_active": false, "kinetic_energy": "Ga 72%, I 28%", "motion": "stretches Ga–I"}, {"frequency_cm-1": 291, "symmetry": "Bg", "relative_intensity": null, "raman_active": true, "kinetic_energy": "Ga 96%"}, {"frequency_cm-1": 291, "symmetry": "Ag", "relative_intensity": null, "raman_active": true, "kinetic_energy": "Ga 96%"}]}, "ground_state": {"method": "r²SCAN+rVV10", "program": "dft", "energy_above_hull_meV_per_atom": 9, "magnetic_order": "none"}, "notes_on_the_results": {"notes": ["The Born charges, as means over directions and each element's atoms, are 2.11 for Ga and −1.41 for I. A line's dipole needn't follow from the mean Born charges, since their principal values run from 1.50 to 2.57 for Ga and from −2.10 to −0.56 for I.", "The lowest vibration at Γ, at 19 cm⁻¹, is too near zero to tell whether the crystal would distort."]}, "run_times": {"this_property": ["r²SCAN+rVV10 finite-difference Γ-point phonons with their ground state (20 atoms, 24 k-points): 5.9 min on 16 vCPUs (Intel Xeon).", "r²SCAN DFPT permittivity and Born charges with their ground state (20 atoms, 24 k-points, further k-points of its own for the field's response): 66 s on 16 vCPUs (Intel Xeon).", "Together these used 1.9 vCPU-hours."]}}